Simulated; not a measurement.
{"formula": "WCo3", "space_group": "Pmmn", "property": "orbital make-up of the electronic states", "method": {"name": "r²SCAN, with Löwdin's projections of the states", "program": "our DFT code", "known_error": "In our tests on 61 crystals, our DFT code and VASP agreed within 0.05 eV on a centre and 1 point on a share nine times in ten, but another choice of orbitals often changes a share by 10 to 60% of itself, and typically moves a centre by 0.1 eV, or by 0.3 for an early metal's d and 0.7 for a metal's p."}, "notes": ["Our DFT code projects the states on free atoms' orbitals, made orthogonal by Löwdin's method, and our own script averages over energy, so counts and shares are approximate.", "A shell's centre is the mean energy of the middle 80% of its filled states, over all its element's atoms, and its marks are the means around their 10% and 90% points. Its count includes its share of the bonds, so a formally empty shell has one too.", "Energies are from the Fermi level, and states are counted down to −12 eV, or −17 for W 5d. A shell may have gaps between its marks, so its centre is a mean and needn't be a level. Weight in a distant band can pull a mark far out, and the centre too.", "Densities of states are of both spins, and are converged to about 5%, except beside narrow peaks and in dips. Those at the Fermi level are averaged over about 0.1 eV, so beside a steep edge they take in its tail.", "The rest of the states lies in shells that aren't named, such as most elements' outer s, or in no orbital, as between the atoms. Most metals' empty p shells aren't projected on, so their neighbours' counts and shares take in part of that weight.", "These states are calculated without spin–orbit coupling, which would split W 5d.", "The remaining notes are on the crystal's structure and ground state.", "r²SCAN puts the magnetic metals Cr, Fe and Co too low in energy beside many of their compounds, so one that has been made can seem unstable, most of all where that element is among its competing phases.", "r²SCAN can give a metal moments that are too large, or that the real one lacks, and can choose the wrong order."], "values": {"filled_shells": {"W 5d": {"electrons_per_atom": 5.1, "centre_eV": -3.29, "lower_mark_eV": -5.4, "upper_mark_eV": -0.9}, "Co 3d": {"electrons_per_atom": 7.8, "centre_eV": -2.32, "lower_mark_eV": -4.5, "upper_mark_eV": -0.7}}, "states_at_the_fermi_level_per_eV_per_atom": 0.68, "mean_states_per_eV_per_atom_in_ranges_from_the_fermi_level": {"−1.5 to 0 eV": 1.49, "−0.3 to 0 eV": 0.88, "0 to 0.3 eV": 0.61, "0 to 1.5 eV": 0.72}, "shares_at_the_fermi_level_percent": {"Co 3d": 75, "W 5d": 14, "the rest": 11}, "states_at_the_fermi_level_per_eV_per_atom_of_its_element": {"W 5d": 0.37, "Co 3d": 0.68}}, "structure": {"origin_choice": 2, "cell": {"a": 4.128, "b": 5.124, "c": 4.39}, "sites": [["W", "2a", 0.25, 0.25, 0.1619], ["Co", "2b", 0.25, 0.75, 0.1828], ["Co", "4e", 0.25, -0.0024, 0.6645]], "relaxed_in": "r²SCAN", "starting_structure": "a calculated one from the Alexandria database"}, "ground_state": {"method": "r²SCAN", "program": "our DFT code", "energy_above_hull_meV_per_atom": 105, "magnetic_order": "antiferromagnetic"}, "notes_on_the_results": {"notes": ["Within 1.5 eV of the Fermi level the density of states, per eV and atom and averaged over about 0.1 eV, is highest (2.02) at −1.10 eV. Within 1.5 eV of the Fermi level it is lowest (0.51) at +0.70 eV.", "The remaining notes are on the crystal's structure and ground state.", "Another structure of this formula, a measured one (COD 1524836) in space group P6_3/mmc, lies 17 meV per atom below the crystal."]}, "run_times": {"this_property": ["Our DFT code, r²SCAN single point with density of states (16 atoms, 252 k-points, 1,664-point k-mesh for the density of states, spin-polarised): 75 s on 16 vCPUs (AMD EPYC)."]}}